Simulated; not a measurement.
{"formula": "Co4Rh", "space_group": "I4/m", "property": "magnetic ground state among collinear orders", "method": {"name": "r²SCAN", "program": "dft", "known_error": "On metals of V to Ni other than oxides and halides in our tests, it told rightly whether a magnet has a net moment or is an antiferromagnet in 82 of 96, made strong magnets' net moments 14% too large on average, and gave moments to 13 of 22 that have no magnetic order. Its competing phases and elements may have used one too. Put on one zero, their energies agreed within 0.13 meV per atom in nine of ten, but about one magnetic run in fifty ended in another state."}, "notes": ["The moments are spins alone, and a site's is that within a sphere whose radius is about 0.4 of its atom's shortest bond.", "Moments that are too large can reverse the polarisation's sign, as they do in iron.", "r²SCAN puts the magnetic metals Cr, Fe and Co too low in energy beside many of their compounds, so one that has been made can seem unstable, most of all where that element is among its competing phases.", "In our tests r²SCAN made most magnetic metals' net moments too large, a few by over half. A weak moment can be several times too large, and even a large one may not be real."], "caution": "Some of these results are doubtful; see the notes after them.", "structure": {"cell": {"a": 5.705, "c": 3.578}, "sites": [["Co", "8h", 0.1953, 0.4019, 0], ["Rh", "2a", 0, 0, 0]], "relaxed_in": "r²SCAN", "starting_structure": "a calculated one from the Alexandria database"}, "values": {"magnetic_order": "ferromagnetic", "kind_of_order_is_decided_in_this_method": true, "net_moment_μB_per_formula_unit": 8.59, "magnetisation_T": 1.72, "site_moments_μB": {"Co": 2.05, "Rh": 0.89}, "spin_polarisation_at_fermi_level_percent": -63, "list_of_orders": [{"order": "parallel spins", "energy_meV_per_magnetic_atom": 0}, {"order": "spins opposed in none of the Co–Co pairs at 2.49 Å, half at 2.51 Å, 1/3 of the Co–Rh pairs at 2.55 Å and 1/4 of the Co–Co pairs at 2.58 Å (0.4 μB on Rh)", "energy_meV_per_magnetic_atom": 227}, {"order": "spins opposed in none of the Co–Co pairs at 2.49 Å, none at 2.51 Å and all at 2.58 Å (no moment on Rh)", "energy_meV_per_magnetic_atom": 243}, {"order": "spins opposed in all of the Co–Co pairs at 2.49 Å, half at 2.51 Å and 1/4 at 2.58 Å (no moment on Rh)", "energy_meV_per_magnetic_atom": 277}]}, "ground_state": {"method": "r²SCAN", "program": "dft", "energy_above_hull_meV_per_atom": 25}, "notes_on_the_results": {"notes": ["By their coarse meshes of k-points, the list's energies can be several meV off.", "The polarisation is averaged over about 0.1 eV, and is negative since it favours the minority spin.", "This is the lowest state found from 11 collinear starts. The list's distances and energies, per Co, are from rougher runs with fewer k-points, on the structure relaxed from parallel spins. One opposed order ends in a cell of another shape, which differs from this one by a strain of up to 23%, and lies 162 meV per Co above this state. That isn't a coupling of the spins. An order that turns over less often, as with two layers up and two down, lies closer to parallel spins, at +202 meV per Co with the full k-points, but isn't counted as the best other state. The list leaves out further states, from +326 up.", "The ground state leaves out spin–orbit coupling, which is strong on Rh, and can change or remove the moments, and with them the order and any gap."]}}